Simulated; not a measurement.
{"property": "capture of carriers at a defect's level", "host": "wurtzite GaN", "formula": "GaN", "space_group": "P6_3mc", "defect": "Fe on a site of Ga next to Si on a site of Ga", "symbol": "Fe_Ga–Si_Ga", "level": "(+1/0)", "series": ["Capture at the levels of Fe_Ga–Si_Ga in wurtzite GaN", "Capture at the (+1/0) level of Fe_Ga in wurtzite GaN, alone and with a neighbouring defect", "Capture at the (+1/0) level of Si_Ga in wurtzite GaN, alone and with a neighbouring defect"], "method": "Every value is calculated by DFT, and not measured, in our plane-wave PAW DFT code. Each is under its method's name: the screened hybrid HSE06; DD-r²SCAN, which is r²SCAN with a share of 1/ε∞ = 0.184 of unscreened exact exchange; the middle-range hybrid HISS; or plain r²SCAN, whose gap is too narrow. The cell has 156 sites, on r²SCAN's lattice, with one mean-value k-point and smooth cutoffs centred on 480 eV (HSE06 and HISS) and 510 eV (DD-r²SCAN and r²SCAN). Each charge's start came from a search of many sites, shapes and spins in r²SCAN and HSE06, on an earlier build. HSE06 relaxed those starts. To find two states that a downhill path joins, one charge's structure is then given the other charge and relaxed. Each method relaxed both states at those spins, and followed each along the line through the minima, with closed shells kept unpolarised. Lower electronic states were searched for at both minima's structures, and not at the other points. The points take a looser SCF tolerance than the default, which moved a test's energy by under 0.2 meV. Where the carrier leaves its orbital on the defect, the difference of the two curves is extended as a straight line. Levels have Kumagai and Oba's correction (Phys. Rev. B 89, 195205), and count from that method's own band edges. The ions beyond the cell are added, as a second vibration that a point charge displaces, to the relaxation energies, Huang–Rhys factors, light, barriers and cross-sections. Cross-sections follow Alkauskas, Yan and Van de Walle (Phys. Rev. B 90, 075202), on each method's anharmonic curves. All take HSE06's electron–phonon coupling with the bands within 26 meV of the edge, uncorrected for the cell's charge, and a point charge's Sommerfeld factor at HSE06's harmonic mean mass. That analysis is by our own code. There is no spin–orbit coupling, dispersion term, vibrational entropy or narrowing of the gap by vibrations.", "lab_check": {"result": "This kind missed most of the marks that were set before it was compared with measurements. Only its levels passed. The figures are HSE06's, mostly for Si, Ge and GaN, and no gate oxide or silicon nitride was checked.", "levels": "Passed in HSE06 and DD-r²SCAN, and missed in the other two. 55 of 57 were found, and missed by 0.13 eV on average (10% of the gap), and by up to 0.67. DD-r²SCAN's missed by 0.13, HISS's by 0.18 and r²SCAN's by 0.28. Differences within a host missed by 0.14 eV, which is 90% of their mean size, though those over 0.2 eV had the right sign in 93% of pairs. The only three in oxides (Ga₂O₃ and ZnO) were all about 0.4 eV too shallow (34 to 71% of their depth). HSE06's gaps of GaN and AlN are 8% too narrow, and the other hybrids' 5 to 16% too wide. Oxides' gaps may be further off.", "relaxation_energies": "Missed. 20 were too large by 0.17 eV on average (53% of the measured mean), as an offset and not a factor, and the other hybrids' were larger still. In GaN about 0.07 eV of that comes from how the measured ones are defined. Changes within a host were good to 28%, and those over 0.1 eV had the right sign in 96% of pairs. Ten phonon energies were 37% too low, largely as they leave out the ions beyond the cell.", "light": "Missed. All 16 energies were too low, by 0.45 eV on average (17%; DD-r²SCAN's missed by 12% and HISS's by 11%) and by up to 1.3 in ZnO, though changes over 0.2 eV within a host all had the right sign. Ten widths in GaN were within 11% on average, but their order was unreliable.", "cross_sections": "Missed badly. 30 of 44 got a value. The 16 that release under three times their relaxation energy were off by a median factor of 10, and by up to 10⁵. The other 14 were off by a median factor of about 6,000, and by up to 10¹⁰ or more, nearly all too low, as were all 7 at attractive centres.", "barriers": "Missed. The cross-sections' own had a value for only 11, which missed by 0.02 eV on average, or as much as their size. Of the 16 classical barriers on the curves, 8 were under 0.1 eV, and the rest were 0.12 to 2.3 eV. So a high barrier or a small cross-section here doesn't show that the real capture is slow."}, "known_error": "A random sample, of 69 levels of 25 defects, was repeated in HSE06 in a cell about twice as large, at one k-point. In gaps over 2 eV the levels moved by 0.3% of the gap on average, the relaxation energies by 1.5% of their mean and the barriers by 5% of theirs. In narrower gaps those were 1.3%, 7% and 27%, the last mostly in a few cases. Cross-sections typically moved under twofold, but at worst by over 10⁵ (in Ge). By the later, fuller set of those repeats, about one in nine distances between the minima, and one in seven Huang–Rhys factors, moved by 10% or more. Searching 26 crossings in all coordinates changed their barriers by about 20% of their mean, and lowered 5 by over 0.1 eV. In a small cell, VASP's HSE06 repeated 172 sums of the two relaxation energies to 0.3% of their mean in the wider gaps, and to 0.5% in the narrower. In one more it ended in another electronic state, and was 55% higher. A barrier that rests on an extended curve is rough. Searching 61 defects again, with three times the random moves, found a lower state at 7 of their 183 stable charges (4%).", "definitions": "Q is the mass-weighted distance along the straight line from the higher charge's minimum (x = 0) to the lower's (x = 1). A charge's relaxation energy is its energy at the other's structure above its own minimum. Its phonon energy is from the cell's curvature along Q about that minimum, and its Huang–Rhys factor counts the phonons in its relaxation. A barrier on the curves is the least classical energy at which the two states meet, with the carrier at its band's edge. Tunnelling or a crossing off the line can make a real activation energy far lower, and a repulsive centre's field adds to it. Marcus's is (released − λ)²/4λ, for the mean relaxation energy λ, where the two are within twofold. A capture is inverted if it releases more than the final charge's relaxation energy. Light's energies are vertical ones, between the level and that band's edge. They're given where they lie in the gap and both charges keep the carrier on the defect, and don't show that it glows. A width is at half height, for a Gaussian. It takes one vibration along the line for all those in the cell, and so is narrower than they would give wherever soft and stiff ones both take part. A cross-section is for direct capture by many phonons alone, into one final structure, and is the coefficient over √(3kT/m), with the density-of-states mass. It leaves out capture through excited or hydrogen-like states, other vibrations, Auger capture and light, so a real one can be far larger. The carrier is taken to be in its band, though many oxides trap holes by themselves. A host's atom between the sites, with an empty site beside it, has sometimes just swung aside by about 1 Å, with its bonds whole. A small v is a vacancy.", "band_gap_eV": {"HSE06": 3.21, "DD-r²SCAN": 3.69, "HISS": 4.06, "r²SCAN": 2.36}, "level_above_valence_band_eV": {"HSE06": 2.16, "DD-r²SCAN": 2.5, "HISS": 2.2, "r²SCAN": 1.93}, "distance_between_the_minima_u½Å": {"HSE06": 0.93, "DD-r²SCAN": 0.96, "HISS": 0.97, "r²SCAN": 0.93}, "longest_move_of_an_atom_Å": {"HSE06": 0.09, "DD-r²SCAN": 0.09, "HISS": 0.09, "r²SCAN": 0.08}, "part_of_each_relaxation_energy_from_ions_beyond_the_cell_eV": 0.14, "states": [{"charge": 1, "net_spin_μB": 5, "structure_in_HSE06": "One Fe lies on a 4-fold site of Ga, with 4 N at 1.95 to 2.03 Å. One Si lies on a 4-fold site of Ga, with 4 N at 1.77 to 1.79 Å. Those two atoms are 3.18 Å apart.", "relaxation_energy_eV": {"HSE06": 0.56, "DD-r²SCAN": 0.57, "HISS": 0.63, "r²SCAN": 0.48}, "phonon_energy_meV": {"HSE06": 65, "DD-r²SCAN": 64, "HISS": 68, "r²SCAN": 58}, "Huang_Rhys_factor": {"HSE06": 8.0, "DD-r²SCAN": 8.3, "HISS": 8.8, "r²SCAN": 7.3}}, {"charge": 0, "net_spin_μB": 4, "structure_in_HSE06": "One Fe lies on a 4-fold site of Ga, with 4 N at 2.02 to 2.12 Å. One Si lies on a 4-fold site of Ga, with 4 N at 1.74 to 1.80 Å. Those two atoms are 3.20 Å apart.", "relaxation_energy_eV": {"HSE06": 0.54, "DD-r²SCAN": 0.56, "HISS": 0.62, "r²SCAN": 0.46}, "phonon_energy_meV": {"HSE06": 61, "DD-r²SCAN": 60, "HISS": 64, "r²SCAN": 55}, "Huang_Rhys_factor": {"HSE06": 8.1, "DD-r²SCAN": 8.5, "HISS": 9.0, "r²SCAN": 7.3}}], "electron_capture": {"reaction": "Fe_Ga–Si_Ga(+1) + e⁻ → Fe_Ga–Si_Ga(0)", "centre": "attractive", "energy_released_eV": {"HSE06": 1.05, "DD-r²SCAN": 1.19, "HISS": 1.86, "r²SCAN": 0.44}, "barrier_on_the_curves_eV": {"r²SCAN": 0.0}, "Marcus's_barrier_eV": {"HSE06": 0.12, "DD-r²SCAN": 0.17, "HISS": 0.62, "r²SCAN": 0.0}, "emitted_light_eV": {"HSE06": 0.51, "DD-r²SCAN": 0.63, "HISS": 1.25}, "its_width_at_0_K_eV": {"DD-r²SCAN": 0.46, "HISS": 0.49}, "absorbed_light_that_frees_the_carrier_eV": {"HSE06": 1.61, "DD-r²SCAN": 1.76, "HISS": 2.49, "r²SCAN": 0.91}, "doubts_on_the_cross_section": "With the coupling at Fe_Ga–Si_Ga(+1) instead, HSE06 gives 2.3e-16 cm². An attractive centre often captures much faster through its hydrogen-like states.", "direct_multiphonon_cross_section_at_300_K_cm²": {"HSE06": 1.7e-18, "DD-r²SCAN": 6.5e-19, "HISS": 6.7e-22, "r²SCAN": 1.5e-17}, "its_range_among_the_hybrids_in_decades": 3.4, "in_HSE06": {"coupling_eV_per_u½Å": 0.0013, "coupling_taken_at": "Fe_Ga–Si_Ga(0)", "Sommerfeld_factor_at_300_K": 7.4, "coefficient_at_300_K_cm³_per_s": 4.3e-11, "cross_section_cm²": {"150 K": 2.7e-18, "450 K": 1.5e-18}, "its_activation_energy_near_300_K_eV": -0.01}}, "hole_capture": {"reaction": "Fe_Ga–Si_Ga(0) + h⁺ → Fe_Ga–Si_Ga(+1)", "centre": "neutral", "energy_released_eV": {"HSE06": 2.16, "DD-r²SCAN": 2.5, "HISS": 2.2, "r²SCAN": 1.93}, "Marcus's_barrier_eV": {"HSE06": 1.18, "DD-r²SCAN": 1.66, "HISS": 0.99, "r²SCAN": 1.14}, "emitted_light_eV": {"HSE06": 1.6, "DD-r²SCAN": 1.93, "HISS": 1.56, "r²SCAN": 1.45}, "its_width_at_0_K_eV": {"HSE06": 0.46, "DD-r²SCAN": 0.47, "HISS": 0.5, "r²SCAN": 0.42}, "absorbed_light_that_frees_the_carrier_eV": {"HSE06": 2.7, "DD-r²SCAN": 3.06, "HISS": 2.81}, "doubts_on_the_cross_section": "In HSE06 the capture releases over three times its relaxation energy, where one vibration gives far too little, and other routes usually take over.", "direct_multiphonon_cross_section_at_300_K_cm²": {"HSE06": 2.5e-24, "DD-r²SCAN": "under 1e-24", "HISS": 2e-23, "r²SCAN": 6.3e-24}, "in_HSE06": {"coupling_eV_per_u½Å": 0.0041, "coupling_taken_at": "Fe_Ga–Si_Ga(+1)", "Sommerfeld_factor_at_300_K": 1.0, "coefficient_at_300_K_cm³_per_s": 2.5e-17, "cross_section_cm²": {"150 K": 1.1e-24, "450 K": 1.2e-23}, "its_activation_energy_near_300_K_eV": 0.07}}, "agreement_between_methods": {"the_level_lies": {"in the gap's upper half": "HSE06, DD-r²SCAN, HISS and r²SCAN"}, "the_lower_barrier_on_the_curves_is": {"the electron's": "HSE06, DD-r²SCAN, HISS and r²SCAN"}, "the_electron's_capture_is": {"inverted": "HSE06, DD-r²SCAN and HISS", "not inverted": "r²SCAN"}, "the_hole's_capture_is": {"inverted": "HSE06, DD-r²SCAN, HISS and r²SCAN"}, "range_of_λ_among_the_hybrids_as_percent_of_its_mean": 13}, "atoms_in_HSE06": {"orbital_that_takes_the_carrier": "By Löwdin's projections at x = 0.5 and one k-point, which can make like atoms differ, it has 90% on Fe1 (mostly d), and 0% on the half of the atoms that is furthest from the defect.", "bonds_and_near_distances_that_change_most_Å_from_+1_to_0": ["N7–Fe1 1.959 → 2.054", "N1–Fe1 2.031 → 2.117", "N6–Fe1 1.958 → 2.027", "N5–Fe1 1.950 → 2.019", "Ga1–N1 2.013 → 1.968", "N6–Ga2 1.956 → 1.911"], "columns": "atom | place at x = 0, in Å from the defect's middle | move to x = 1, in Å | moments at x = 0 and 1, in μB | Bader charges likewise", "nearest_atoms": ["Fe1 | 0.80 1.38 0.00 | 0.01 0.01 -0.02 | 4.06 3.55 | 1.62 1.24", "Si1 | -0.80 -1.38 0.00 | -0.01 0.00 -0.01 | 0.02 0.01 | 3.12 3.12", "N1 | -0.82 0.29 -0.59 | -0.06 -0.04 -0.03 | 0.12 0.05 | -1.93 -1.97", "N2 | -2.25 -2.22 -0.58 | -0.01 -0.02 0.00 | 0.01 0.00 | -1.93 -1.92", "N3 | 0.66 -2.21 -0.58 | -0.01 -0.01 0.00 | 0.00 0.00 | -1.93 -1.92", "N4 | -0.79 -1.37 1.79 | -0.01 0.00 0.00 | 0.00 0.00 | -1.92 -1.92", "N5 | 2.40 0.47 -0.64 | 0.06 -0.04 -0.04 | 0.17 0.07 | -1.66 -1.70", "N7 | 0.80 1.39 1.96 | -0.01 0.01 0.08 | 0.16 0.06 | -1.66 -1.70", "Ga1 | -0.80 0.45 -2.60 | 0.00 0.00 0.02 | 0.01 0.01 | 1.69 1.69", "Ga2 | 2.39 4.15 0.00 | -0.01 0.00 0.00 | 0.02 0.01 | 1.69 1.69"]}, "curves_in_HSE06": {"columns": "x | Q in u½Å | the cell's energy in eV above its own minimum, of Fe_Ga–Si_Ga(+1) | of Fe_Ga–Si_Ga(0). Brackets mark a point that the curve leaves out, as one charge's electrons are changing their state there or before it, and a dash one that wasn't obtained.", "points": ["-2.32 | -2.16 | 2.612 | (4.089)", "-1.73 | -1.61 | 1.411 | 3.088", "-1.15 | -1.07 | 0.611 | 1.898", "-0.57 | -0.53 | 0.147 | 0.998", "0.00 | 0.00 | 0.000 | 0.397", "0.25 | 0.23 | 0.027 | 0.221", "0.50 | 0.47 | 0.106 | 0.098", "0.75 | 0.70 | 0.235 | 0.024", "1.00 | 0.93 | 0.413 | 0.000", "1.60 | 1.49 | 1.024 | 0.136", "2.26 | 2.10 | 1.986 | 0.592", "2.96 | 2.75 | 3.275 | 1.390", "3.70 | 3.44 | 4.946 | 2.588"]}, "host_crystal": {"primitive_cell_Å": ["3.1839 0.0000 0.0000", "-1.5920 2.7574 0.0000", "0.0000 0.0000 5.1846"], "supercell_matrix": [[3, -1, 1], [-2, -3, 2], [1, -2, -2]], "nearest_image_Å": 12.6, "means_over_directions_in_r²SCAN": {"optical_permittivity": 5.43, "static_permittivity": 9.95, "mean_longitudinal_optical_phonon_meV": 91}, "masses_of_one_band_and_valley_in_HSE06": {"electron": {"density_of_states": 0.2, "harmonic_mean": 0.2}, "hole": {"density_of_states": 1.4, "harmonic_mean": 0.51}}}, "run_times": ["HSE06 relaxation and search for lower electronic states in our DFT code, 3 runs (156 atoms): 26 to 62 s each on one H100.", "HSE06 in our DFT code: both charges' relaxations, the points of both curves, and the searches for lower electronic states (156 atoms): 315 s on one H100.", "HSE06 relaxation of the perfect supercell, and band edges in the primitive cell, in our DFT code (156 atoms): 19 s on one H200.", "HSE06 electron–phonon couplings with the band edges in our DFT code (156 atoms): 185 s on one H100.", "DD-r²SCAN in our DFT code: both charges' relaxations, the points of both curves, and the searches for lower electronic states (156 atoms): 363 s on one H100.", "DD-r²SCAN relaxation of the perfect supercell, and band edges in the primitive cell, in our DFT code (156 atoms): 17 s on one H200.", "HISS in our DFT code: both charges' relaxations, the points of both curves, and the searches for lower electronic states (156 atoms): 356 s on one H100.", "HISS relaxation of the perfect supercell, and band edges in the primitive cell, in our DFT code (156 atoms): 28 s on one H200.", "r²SCAN in our DFT code: both charges' relaxations, the points of both curves, and the searches for lower electronic states (156 atoms): 1,757 s on 32 vCPUs (AMD EPYC 9755).", "r²SCAN relaxation of the perfect supercell, and band edges in the primitive cell, in our DFT code (156 atoms): 12 s on one H200."]}